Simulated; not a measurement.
{"formula": "CaNbF6", "space_group": "C2/m", "property": "band gap", "method": {"name": "HSE06, without phonons or spin–orbit coupling", "program": "dft", "known_error": "In our one test on a magnet of a 4d or 5d metal HSE06's gap was about 2 eV wider than the measured one, and in 44 magnetic insulators of 3d metals it missed by 0.7 eV on average."}, "notes": ["The least direct gap is taken within one spin.", "HSE06's band edges were sought on its k-mesh, at points where the ground state's bands lie at or near their edges, and where its own levels pointed to a narrower gap. So a place that symmetry doesn't fix is usually taken from those bands, and is only rough.", "An atomic sphere holds only a third to three quarters of a 4d or 5d ion's spin.", "Coordinates of k are in the reciprocal axes of the conventional cell.", "The remaining notes are on the crystal's structure and ground state.", "r²SCAN can choose the wrong magnetic order, or give one to a crystal that really has none."], "caution": "The crystal's structure or ground state is in some doubt; see the notes after the results.", "values": {"band_gap_eV": 2.24, "gap_type": "indirect", "valence_top_at": "near k = (0, 0.66, 0)", "conduction_bottom_at": "Γ", "least_direct_gap_eV": 2.36, "least_direct_gap_at": "zone-boundary point k = (1, 0, 0)", "sizes_of_the_largest_moments_within_atomic_spheres_μB": {"Nb": 0.5}}, "structure": {"cell": {"a": 10.017, "b": 6.092, "c": 5.872, "beta": 122.55}, "sites": [["Ca", "2a", 0, 0, 0], ["Nb", "2d", 0, 0.5, 0.5], ["F", "4i", 0.2665, 0, 0.2531], ["F", "8j", 0.0006, 0.2624, 0.7312]], "relaxed_in": "r²SCAN", "starting_structure": "a calculated one, made by putting other elements into a structure from the Materials Project or the Crystallography Open Database and relaxing it with the learned potential PET-OMat"}, "ground_state": {"method": "r²SCAN", "program": "dft", "energy_above_hull_meV_per_atom": 28, "band_gap_eV": 0.69, "magnetic_order": "ferromagnetic", "kind_of_order_is_decided_in_this_method": false}, "notes_on_the_results": {"notes": ["Both edges belong to the majority spin.", "The remaining notes are on the crystal's structure and ground state.", "The crystal's structure is within 0.1 Å of space group R-3m.", "The crystal's relaxation began in space group Fm-3m with 8 atoms in the primitive cell, and didn't keep that symmetry.", "The magnetic order is undecided, since the lowest states are too close to rank with confidence.", "The gap depends on the order: in r²SCAN and on the same k-points, another state, with opposed spins and no net moment, has a gap that is 0.07 eV wider."]}, "run_times": {"this_property": ["HSE06 single point with band energies (8 atoms, 48 k-points, bands at 6 k-points, spin-polarised): 22 s on 16 vCPUs (AMD EPYC)."]}}